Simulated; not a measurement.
{"formula": "KCuF5", "space_group": "Immm", "property": "refractive index and optical absorption", "method": {"name": "r²SCAN by independent particles, moved to HSE06's gap, without excitons, local fields, phonons or spin–orbit coupling", "program": "dft", "known_error": "We have no test on magnets, and in our tests on 54 other crystals with direct gaps over 1.2 eV, it missed the refractive index measured below the gap by 3% on average."}, "notes": ["The onsets share the error of HSE06's gap. In our tests on 44 magnetic insulators of 3d metals, HSE06 missed the measured gap, mostly an edge of absorption, by 0.7 eV on average, and was usually too wide.", "The remaining notes are on the crystal's structure and ground state.", "r²SCAN can choose the wrong magnetic order, or give one to a crystal that really has none."], "caution": "Some of these results are doubtful; see the notes after them.", "structure": {"cell": {"a": 3.899, "b": 5.87, "c": 8.517}, "sites": [["K", "2a", 0, 0, 0], ["Cu", "2c", 0.5, 0.5, 0], ["F", "2d", 0.5, 0, 0.5], ["F", "8l", 0, 0.2156, 0.3567]], "relaxed_in": "r²SCAN", "starting_structure": "a calculated one from the Alexandria database"}, "values": {"refractive_index_at_long_wavelengths": 2.19, "electronic_permittivity": 4.82, "refractive_index_at_589_nm": 2.76, "refractive_index_at_589_nm_by_polarisation": {"along a": 3.9, "along b": 1.95, "along c": 1.95}, "birefringence_at_long_wavelengths": 0.945, "birefringence_at_589_nm": 1.956, "abbe_number": null, "onset_of_direct_absorption_at_1_per_μm_eV": 2.66, "onset_above_band_gap_eV": 0.05, "onset_of_direct_absorption_at_10_per_μm_eV": 2.66, "direct_absorption_at_589_nm_per_μm": 0, "efficiency_of_an_ideal_solar_cell_0.5_μm_thick_by_direct_absorption_percent": 9.3}, "ground_state": {"method": "r²SCAN", "program": "dft", "energy_above_hull_meV_per_atom": 20, "magnetic_order": "antiferromagnetic"}, "notes_on_the_results": {"notes": ["Every transition is moved up by 1.85 eV, which makes the least direct gap 2.66 eV, as in HSE06. The band gap in HSE06 is 2.62 eV, and without phonons nothing is absorbed between the two.", "The transition across r²SCAN's least direct gap is allowed: its Kane energy 2|p|²/m is 1.23 eV, as a mean over polarisations (3.7 along a, 0.00 along b and 0.00 along c).", "Some polarisation reaches 1 per μm at 2.66 eV, and at 2.98 eV all of them do, a spread of 0.32 eV. By axis, it is first reached at 2.66 eV along a, 2.96 eV along b and 2.67 eV along c.", "Up to 10 eV, the mean ε₂, smoothed by 0.1 eV, has peaks of 21 at 2.7 eV, 3.4 at 4.5 eV, 6.1 at 6.1 eV and 0.31 at 7.3 eV.", "The mean index rises by 1.5613 from 656 to 486 nm, for an Abbe number of 1.1, which doesn't count, since the crystal absorbs at or near those wavelengths.", "Sunlight (AM1.5G) offers 4.9 mA/cm² above the band gap of 2.62 eV, of which a film 500 nm thick on a mirror, with no reflection at its front, absorbs 4.4. With only the radiative loss of a perfect absorber with that gap, a film's efficiency would be 9.3%. That is as uncertain as the absorption near the edge.", "The shift exceeds the gap that it corrects, so the strength of the absorption near the edge is uncertain. Where that absorption is strong, the index is uncertain too, even at long wavelengths. In a magnet one shift for all transitions is crude, and those within an ion's own shell, which colour many such crystals, are missing.", "The remaining notes are on the crystal's structure and ground state.", "Without a U, the gap in r²SCAN of a compound with moments on an open d shell can be several times too narrow."]}, "run_times": {"this_property": ["HSE06 single point with band energies (14 atoms, 45 k-points, bands at 6 k-points, spin-polarised): 23 s on 16 vCPUs (AMD EPYC).", "r²SCAN single point with independent-particle optics (14 atoms, 245 k-points, 106 bands, k·p interpolation between the k-points, spin-polarised): 61 s on 16 vCPUs (Intel Xeon).", "r²SCAN single point with independent-particle optics (14 atoms, 245 k-points, 1 k-point for the optics, 19 empty bands, spin-polarised): 39 s on 16 vCPUs (Intel Xeon).", "Together these used 33 vCPU-minutes."]}}